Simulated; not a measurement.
{"material": "Pd(111) on La₂SiO₅(100) (X1 oxyorthosilicate structure)", "family": "metal films on oxides and halides", "design": {"metal": "Pd(111)", "substrate": "La2SiO5(100)"}, "interface": "Pd(111) on La₂SiO₅(100) (X1 oxyorthosilicate structure)", "metal_structure": "fcc", "model": "A clean film on a clean face, at 0 K. It is strained to a common cell with at least six of its atoms to a layer, and never to a smaller one or a multiple of that, even where the two lattices match, so it usually meets the face at many different sites. The work of adhesion is the work to part them, or twice the metal's surface energy if that is less. The contact angle follows from it by the Young–Dupré equation.", "method": "r²SCAN+rVV10 with PAW at 450 eV, in the DFT code. The learned potential PET-MAD searched for the face's reconstruction and the film's placing, and DFT relaxed the lowest that it found, with the ceramic's lower half held and the film's outer layers rigid. There is no dipole correction. Each material's crystal and surface energy, and an insulator's band edges, were calculated once beforehand, and aren't among this design's timed runs.", "check_against_measurements": {"summary": "The work of adhesion was compared with published wetting, mostly read at second hand (Harding 1970, Ogino 1973, Li 1992, Gladkikh 2015, and others). Nearly all is of liquid drops, whose works were divided by 0.78, the median ratio of the liquids' measured tensions to the calculated surface energies. On 46 pairs, changes were 0.73 J/m² off, against 0.84 for predicting none, but changes of substrate alone were no better than predicting none, and Fe, Co and Ni on silica came out about 1 J/m² too low. So the least change is supported only for a change of metal. A single contact angle, fitted to all pairs, does better, at 0.60. Pairs that reacted in the laboratory were left out, though some are allowed here, such as Ti on MgO. The angle was not scored, and the height and the barrier are unchecked. Three pairs that were found later, on Y₂O₃ and BaTiO₃, were missed by 0.4 to 0.6 J/m², and leave those figures nearly as they are. Only 16 of the listed crystals were compared, so the rest are unchecked, as are films of Sb, Bi and compounds.", "properties": {"work of adhesion": {"bar": "missed, with an error in a change of 0.73 J/m² where at most 0.45 was allowed, and 73% of signs right where 80% were needed", "least_change_taken_as_resolved": "0.8 J/m²"}}, "failed": {"a work of adhesion's change between two substrates": "an error in a change of 0.68 J/m², against a bar of 0.45 and 0.60 for predicting no change"}}, "known_limit": "The work to part is the strained film's, while the metal's surface energy is the unstrained one. The contact angle, the cap on the work of adhesion and any interface energy therefore mix the two, and may be biased where the strain changes the film's area by over 5%, as it does in this cell. The size of that bias wasn't calculated.", "work_of_adhesion_J_per_m2": 1.14, "work_to_part_J_per_m2": 1.14, "work_to_part_before_sides_relax_J_per_m2": 1.53, "work_to_part_by_PET_MAD_J_per_m2": 0.74, "given_back_as_sides_relax_J_per_m2": {"film": 0.08, "ceramic": 0.31}, "contact_angle_degrees": 114, "metal_surface_energy_J_per_m2": 1.89, "ceramic_surface_energy_mean_of_both_faces_J_per_m2": 1.08, "first_layer_above_highest_ceramic_atom_angstrom": 2.27, "first_layer_to_nearest_ceramic_atom": {"Pd–O": {"least_angstrom": 2.15, "mean_angstrom": 2.94, "film_atoms": 17, "film_atoms_near_the_least": 4, "near_means_within_angstrom": 0.35}, "Pd–La": {"least_angstrom": 2.87, "mean_angstrom": 3.42, "film_atoms": 17, "film_atoms_near_the_least": 8, "near_means_within_angstrom": 0.35}, "Pd–Si": {"least_angstrom": 3.11, "mean_angstrom": 3.82, "film_atoms": 17, "film_atoms_near_the_least": 5, "near_means_within_angstrom": 0.35}}, "in_the_top_angstrom_of_a_cell_of_the_bare_face": "6 O, 2 La and 2 Si", "area_angstrom2": 104.9, "film_principal_strains": [-0.0126, -0.0466], "angle_as_laid_between_film_shortest_in_plane_bond_and_face_shortest_repeat_degrees": 19.5, "k_mesh": [4, 2, 1], "electron_barrier_with_HSE06_edges_eV": 3.6, "ceramic_HSE06_gap_on_its_mesh_eV": 6.28, "barrier_range_over_the_middle_atoms_eV": 0.68, "barrier_definition": "The bulk's HSE06 conduction edge, lined up on the electrostatic potential at the slab's middle atoms, less the slab's r²SCAN+rVV10 Fermi level. The range is the span of those atoms' line-ups. That span is between single sites of a thin, relaxed slab, and isn't the mean's error. In 173 test designs the innermost atoms alone moved the mean by at most about 0.25 eV.", "bulk_HSE06_and_r2SCAN_edges_seconds_on_16_CPUs": 377, "crystals": ["La₂SiO₅ is indexed in P21/c, with a = 9.288 Å, b = 7.463 Å, c = 7.031 Å, β = 108.5°, as DFT relaxed it. It started from the Materials Project's entry mp-5152, which PET-MAD relaxed first."], "structure_relaxed_by_PET_MAD": {"cell_angstrom": [[0.0, 7.031, 0.0], [-14.926, 0.0, 0.0], [0.0, 0.0, 27.215]], "elements": ["O", "O", "O", "O", "La", "La", "La", "La", "O", "O", "O", "O", "Si", "Si", "Si", "Si", "O", "O", "O", "O", "O", "O", "O", "O", "O", "O", "O", "O", "La", "La", "La", "La", "La", "La", "La", "La", "O", "O", "O", "O", "O", "O", "O", "O", "O", "O", "O", "O", "Si", "Si", "Si", "Si", "O", "O", "O", "O", "La", "La", "La", "La", "O", "O", "O", "O", "Pd", "Pd", "Pd", "Pd", "Pd", "Pd", "Pd", "Pd", "Pd", "Pd", "Pd", "Pd", "Pd", "Pd", "Pd", "Pd", "Pd", "Pd", "Pd", "Pd", "Pd", "Pd", "Pd", "Pd", "Pd", "Pd", "Pd", "Pd", "Pd", "Pd", "Pd", "Pd", "Pd", "Pd", "Pd", "Pd", "Pd", "Pd", "Pd", "Pd", "Pd", "Pd", "Pd", "Pd", "Pd", "Pd", "Pd", "Pd", "Pd", "Pd", "Pd", "Pd", "Pd", "Pd", "Pd", "Pd", "Pd", "Pd", "Pd", "Pd", "Pd", "Pd", "Pd", "Pd", "Pd", "Pd", "Pd", "Pd"], "positions_angstrom": [[-2.059, 3.376, 5.5], [-9.522, 3.376, 5.5], [-1.668, 6.892, 5.501], [-9.131, 6.892, 5.501], [-4.406, 3.272, 5.561], [-11.868, 3.272, 5.561], [-6.784, 6.788, 5.561], [-14.246, 6.788, 5.561], [-4.18, 5.598, 5.518], [-11.643, 5.598, 5.518], [-7.01, 2.082, 5.517], [-14.473, 2.082, 5.517], [-0.591, 3.194, 6.141], [-8.054, 3.194, 6.141], [-3.137, 6.709, 6.142], [-10.6, 6.709, 6.142], [-4.153, 1.001, 6.192], [-11.616, 1.001, 6.192], [-7.038, 4.517, 6.192], [-14.501, 4.517, 6.192], [-0.87, 2.943, 7.774], [-8.333, 2.943, 7.774], [-2.858, 6.459, 7.774], [-10.321, 6.459, 7.774], [-6.56, 6.822, 7.823], [-14.023, 6.822, 7.823], [-4.633, 3.306, 7.822], [-12.096, 3.306, 7.822], [-4.654, 0.99, 8.697], [-12.117, 0.99, 8.697], [-6.54, 4.506, 8.697], [-14.003, 4.506, 8.697], [-0.961, 0.755, 9.004], [-8.422, 0.76, 8.989], [-2.792, 4.274, 9.022], [-10.229, 4.273, 8.991], [-2.828, 1.982, 9.789], [-10.298, 1.965, 9.773], [-0.902, 5.455, 9.792], [-8.363, 5.507, 9.764], [-4.758, 5.733, 9.966], [-12.215, 5.771, 9.968], [-6.418, 2.218, 9.944], [-13.904, 2.225, 9.962], [-0.507, 0.762, 11.439], [-7.987, 0.833, 11.448], [-3.29, 4.305, 11.517], [-10.675, 4.314, 11.426], [-4.277, 5.637, 11.562], [-11.708, 5.596, 11.542], [-6.942, 2.111, 11.521], [-14.364, 2.018, 11.55], [-0.439, 3.236, 11.973], [-7.966, 3.33, 11.834], [-3.178, 6.796, 11.876], [-10.673, 6.783, 11.961], [-0.832, 5.536, 12.185], [-8.311, 5.604, 12.172], [-2.86, 2.046, 12.197], [-10.346, 2.071, 12.166], [-5.611, 5.667, 12.487], [-13.016, 5.358, 12.471], [-5.64, 1.983, 12.478], [-13.034, 1.708, 12.426], [-8.023, 6.888, 14.866], [-7.157, 11.395, 14.883], [-6.211, 8.932, 14.531], [-10.64, 7.323, 14.794], [-9.802, 11.861, 14.842], [-8.884, 9.382, 14.846], [-13.268, 7.849, 14.448], [-12.473, 5.303, 14.538], [-11.542, 9.856, 14.883], [-15.915, 8.167, 14.836], [-15.052, 5.704, 14.955], [-14.198, 10.252, 14.83], [-18.542, 8.553, 14.931], [-17.681, 6.093, 14.826], [-16.81, 10.642, 14.884], [-20.327, 6.413, 14.535], [-19.427, 11.025, 14.844], [-7.687, 8.395, 17.126], [-6.814, 5.891, 17.145], [-5.941, 10.418, 17.142], [-10.341, 8.798, 17.16], [-9.466, 6.328, 17.172], [-8.589, 10.875, 17.181], [-12.972, 9.203, 17.132], [-12.118, 6.729, 17.003], [-11.228, 11.302, 17.152], [-15.602, 9.644, 17.174], [-14.703, 7.177, 17.161], [-13.83, 11.7, 17.157], [-18.247, 10.044, 17.199], [-17.355, 7.562, 17.186], [-16.487, 5.093, 17.196], [-20.026, 7.931, 17.065], [-19.126, 5.49, 17.131], [-7.368, 9.884, 19.468], [-6.49, 7.403, 19.468], [-5.612, 4.921, 19.468], [-10.002, 10.298, 19.468], [-9.124, 7.816, 19.468], [-8.246, 5.335, 19.468], [-12.636, 10.712, 19.468], [-11.758, 8.23, 19.468], [-10.88, 5.748, 19.468], [-15.27, 11.125, 19.468], [-14.392, 8.643, 19.468], [-13.514, 6.162, 19.468], [-17.904, 11.539, 19.468], [-17.026, 9.057, 19.468], [-16.148, 6.575, 19.468], [-19.66, 9.471, 19.468], [-18.782, 6.989, 19.468], [-7.953, 6.851, 21.715], [-7.075, 11.401, 21.715], [-6.197, 8.919, 21.715], [-10.587, 7.265, 21.715], [-9.709, 11.814, 21.715], [-8.831, 9.333, 21.715], [-13.221, 7.678, 21.715], [-12.343, 5.197, 21.715], [-11.465, 9.746, 21.715], [-15.855, 8.092, 21.715], [-14.977, 5.61, 21.715], [-14.099, 10.16, 21.715], [-18.489, 8.506, 21.715], [-17.611, 6.024, 21.715], [-16.733, 10.574, 21.715], [-20.245, 6.438, 21.715], [-19.367, 10.987, 21.715]]}, "structure_relaxed_by_DFT": {"cell_angstrom": [[0.0, 7.031, 0.0], [-14.926, 0.0, 0.0], [0.0, 0.0, 27.215]], "elements": ["O", "O", "O", "O", "La", "La", "La", "La", "O", "O", "O", "O", "Si", "Si", "Si", "Si", "O", "O", "O", "O", "O", "O", "O", "O", "O", "O", "O", "O", "La", "La", "La", "La", "La", "La", "La", "La", "O", "O", "O", "O", "O", "O", "O", "O", "O", "O", "O", "O", "Si", "Si", "Si", "Si", "O", "O", "O", "O", "La", "La", "La", "La", "O", "O", "O", "O", "Pd", "Pd", "Pd", "Pd", "Pd", "Pd", "Pd", "Pd", "Pd", "Pd", "Pd", "Pd", "Pd", "Pd", "Pd", "Pd", "Pd", "Pd", "Pd", "Pd", "Pd", "Pd", "Pd", "Pd", "Pd", "Pd", "Pd", "Pd", "Pd", "Pd", "Pd", "Pd", "Pd", "Pd", "Pd", "Pd", "Pd", "Pd", "Pd", "Pd", "Pd", "Pd", "Pd", "Pd", "Pd", "Pd", "Pd", "Pd", "Pd", "Pd", "Pd", "Pd", "Pd", "Pd", "Pd", "Pd", "Pd", "Pd", "Pd", "Pd", "Pd", "Pd", "Pd", "Pd", "Pd", "Pd", "Pd", "Pd"], "positions_angstrom": [[-2.059, 3.376, 5.5], [-9.522, 3.376, 5.5], [-1.668, 6.892, 5.501], [-9.131, 6.892, 5.501], [-4.406, 3.272, 5.561], [-11.868, 3.272, 5.561], [-6.784, 6.788, 5.561], [-14.246, 6.788, 5.561], [-4.18, 5.598, 5.518], [-11.643, 5.598, 5.518], [-7.01, 2.082, 5.517], [-14.473, 2.082, 5.517], [-0.591, 3.194, 6.141], [-8.054, 3.194, 6.141], [-3.137, 6.709, 6.142], [-10.6, 6.709, 6.142], [-4.153, 1.001, 6.192], [-11.616, 1.001, 6.192], [-7.038, 4.517, 6.192], [-14.501, 4.517, 6.192], [-0.87, 2.943, 7.774], [-8.333, 2.943, 7.774], [-2.858, 6.459, 7.774], [-10.321, 6.459, 7.774], [-6.56, 6.822, 7.823], [-14.023, 6.822, 7.823], [-4.633, 3.306, 7.822], [-12.096, 3.306, 7.822], [-4.654, 0.99, 8.697], [-12.117, 0.99, 8.697], [-6.54, 4.506, 8.697], [-14.003, 4.506, 8.697], [-0.956, 0.752, 8.96], [-8.418, 0.753, 8.944], [-2.791, 4.272, 8.974], [-10.234, 4.27, 8.953], [-2.824, 1.985, 9.799], [-10.294, 1.97, 9.781], [-0.905, 5.466, 9.803], [-8.363, 5.508, 9.774], [-4.75, 5.758, 9.967], [-12.215, 5.783, 9.976], [-6.416, 2.232, 9.947], [-13.9, 2.241, 9.968], [-0.509, 0.773, 11.437], [-7.985, 0.827, 11.438], [-3.284, 4.306, 11.505], [-10.676, 4.313, 11.424], [-4.282, 5.632, 11.556], [-11.715, 5.593, 11.544], [-6.931, 2.101, 11.516], [-14.352, 2.023, 11.55], [-0.419, 3.237, 12.018], [-7.957, 3.314, 11.874], [-3.195, 6.789, 11.938], [-10.678, 6.775, 11.995], [-0.851, 5.548, 12.146], [-8.318, 5.598, 12.13], [-2.835, 2.057, 12.15], [-10.314, 2.067, 12.12], [-5.624, 5.623, 12.478], [-13.026, 5.372, 12.478], [-5.633, 1.96, 12.482], [-13.024, 1.72, 12.437], [-8.045, 6.883, 14.856], [-7.178, 11.397, 14.841], [-6.244, 8.932, 14.546], [-10.669, 7.317, 14.741], [-9.818, 11.861, 14.826], [-8.906, 9.377, 14.83], [-13.308, 7.817, 14.464], [-12.486, 5.287, 14.554], [-11.562, 9.838, 14.85], [-15.947, 8.155, 14.806], [-15.071, 5.686, 14.922], [-14.212, 10.234, 14.783], [-18.57, 8.548, 14.897], [-17.709, 6.081, 14.78], [-16.832, 10.634, 14.847], [-20.35, 6.421, 14.535], [-19.456, 11.025, 14.788], [-7.687, 8.402, 17.084], [-6.817, 5.889, 17.099], [-5.944, 10.42, 17.091], [-10.345, 8.8, 17.115], [-9.471, 6.335, 17.13], [-8.592, 10.882, 17.141], [-12.982, 9.205, 17.094], [-12.119, 6.733, 16.956], [-11.236, 11.3, 17.105], [-15.604, 9.648, 17.125], [-14.702, 7.182, 17.1], [-13.835, 11.697, 17.112], [-18.25, 10.043, 17.148], [-17.356, 7.565, 17.139], [-16.49, 5.098, 17.149], [-20.032, 7.925, 17.031], [-19.126, 5.484, 17.08], [-7.366, 9.888, 19.415], [-6.488, 7.406, 19.415], [-5.61, 4.924, 19.415], [-10.0, 10.301, 19.415], [-9.122, 7.819, 19.415], [-8.244, 5.338, 19.415], [-12.634, 10.715, 19.415], [-11.756, 8.233, 19.415], [-10.878, 5.751, 19.415], [-15.268, 11.128, 19.415], [-14.39, 8.647, 19.415], [-13.512, 6.165, 19.415], [-17.902, 11.542, 19.415], [-17.024, 9.06, 19.415], [-16.146, 6.579, 19.415], [-19.658, 9.474, 19.415], [-18.78, 6.992, 19.415], [-7.951, 6.854, 21.662], [-7.073, 11.404, 21.662], [-6.195, 8.922, 21.662], [-10.585, 7.268, 21.662], [-9.707, 11.818, 21.662], [-8.829, 9.336, 21.662], [-13.219, 7.682, 21.662], [-12.341, 5.2, 21.662], [-11.463, 9.75, 21.662], [-15.853, 8.095, 21.662], [-14.975, 5.614, 21.662], [-14.097, 10.163, 21.662], [-18.487, 8.509, 21.662], [-17.609, 6.027, 21.662], [-16.731, 10.577, 21.662], [-20.243, 6.441, 21.662], [-19.365, 10.99, 21.662]]}, "notes_on_the_results": {"warnings": ["The ceramic's top, from which the height is taken, is at its highest O, and 0.30 Å above the bare face's. Of the atoms in its outer 1 Å, 4 of 12 O have risen by 0.26 to 0.30 Å and 4 of 12 O have sunk by 0.12 to 0.26 Å. The rest have kept their heights within 0.1 Å."]}, "run_times": ["search of a film's placings with PET-MAD (132 atoms): 129 s on 16 vCPUs (AMD EPYC).", "r²SCAN+rVV10 relaxation of a slab, 5 runs (64 to 132 atoms): 77 to 378 s each on 16 vCPUs (AMD EPYC, Intel Xeon).", "r²SCAN+rVV10 levels of a slab (132 atoms): 117 s on 16 vCPUs (AMD EPYC)."]}